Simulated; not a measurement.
{"formula": "C10Cl8", "space_group": "P2_1/c", "property": "point defect", "of": {"defect": "Br on Cl's site", "site": ["Cl", "4e", 0.4748, 0.4986, 0.156]}, "method": {"name": "HSE06 supercell at one k-point, with the atoms held where r²SCAN+rVV10 left them after a search in PBEsol, and corrected for its size", "program": "VASP 6.6.1, with our DFT code for the band gap and the permittivities, and pydefect 0.10.1 for the correction"}, "notes": ["VASP then ran HSE06 on one of the defect's structures and on the perfect cell, with the atoms held. Those are the states that were stable in r²SCAN or might become so, and the hybrid hasn't tested any other charge. The valence-band top is the perfect cell's highest level, moved by r²SCAN's step from its k-point to the true top, and the gap of 2.9 eV is HSE06's by our DFT code.", "An electron that might trap itself beside it wasn't sought. Only the nearest neighbours are listed, so longer bonds may be left out.", "The remaining notes are on the crystal's structure and ground state.", "In a crystal of molecules, the gap in r²SCAN+rVV10 was typically 35 to 45% narrower than by G₀W₀ in our tests."], "caution": "Some of these results are doubtful; see the notes after them.", "values": {"host_band_gap_eV": 2.91, "stable_charges": [0], "transition_levels": []}, "structure": {"cell": {"a": 9.655, "b": 7.086, "c": 19.317, "beta": 111.02}, "sites": [["C", "4e", 0.0334, 0.1245, 0.2373], ["C", "4e", 0.0578, 0.1752, 0.1162], ["C", "4e", 0.0946, 0.6797, 0.4181], ["C", "4e", 0.1075, 0.1294, 0.316], ["C", "4e", 0.1248, 0.1243, 0.1924], ["C", "4e", 0.1238, 0.6185, 0.3006], ["C", "4e", 0.1855, 0.6376, 0.3769], ["C", "4e", 0.2596, 0.1053, 0.3477], ["C", "4e", 0.277, 0.0723, 0.2267], ["C", "4e", 0.3433, 0.0636, 0.3029], ["Cl", "4e", 0.0176, 0.1822, 0.3759], ["Cl", "4e", 0.1608, 0.2435, 0.5662], ["Cl", "4e", 0.1757, 0.7356, 0.5099], ["Cl", "4e", 0.2454, 0.5694, 0.2563], ["Cl", "4e", 0.3487, 0.1178, 0.4417], ["Cl", "4e", 0.3726, 0.6151, 0.4226], ["Cl", "4e", 0.3777, -0.0074, 0.1754], ["Cl", "4e", 0.4748, 0.4986, 0.156]], "relaxed_in": "r²SCAN+rVV10", "starting_structure": "a measured one from the Crystallography Open Database"}, "ground_state": {"method": "r²SCAN+rVV10", "program": "our DFT code", "energy_above_hull_meV_per_atom": 128, "magnetic_order": "none"}, "notes_on_the_results": {"notes": ["Charges from +2 to −2 were calculated, in a supercell of 144 atoms whose images lie 12.0 Å apart. There, at one mean-value k-point, away from Γ, VASP relaxed 16 defect structures with PBEsol, and then, with r²SCAN+rVV10, the best at each charge that the defect held. A relaxation stops, often at its first step in the second functional, once it is predicted to gain under 4 meV more in the first or 8 meV in the second, and that gain is counted. One that runs out of steps may have up to 50 meV left. The size correction (after Kumagai and Oba) uses a static permittivity of 2.4 to 4.3 by axis. Of three sites it is on the one that is lowest at a charge of 0, by 0.04 and 0.06 eV in PBEsol. Its other charges were started only there, and on another site its levels may differ. Of the eight sites that Cl has, only three were calculated.", "The defect is neutral at every Fermi level, with no level found in the gap. No positive state was found to be stable in the gap. No negative state was found to be stable in the gap.", "Counting from the valence-band top, the study from r²SCAN+rVV10's energies, in the same gap, has no level in the gap.", "At a charge of 0, it has 1 C at 1.88 Å, where Cl had 1 C at 1.71 Å.", "HSE06 often makes so wide a gap too narrow, by a few tenths of an eV or, in the widest, by over 2 eV, so levels may lie further from one edge or both than is given, and one just inside the true gap may be missed."], "on_the_method": {"known_error": "This sort of defect wasn't checked systematically, but donors' levels deeper than 0.1 eV were 0.3 eV from measured ones on average, and anion vacancies' 0.5 eV."}}, "run_times": {"this_property": ["Our DFT code, r²SCAN single point, 2 runs (72 atoms): 8 s (8 k-points) and 27 s (36 k-points) on 16 vCPUs (Intel Xeon).", "Our DFT code, r²SCAN single point with band energies, 4 runs (72 atoms): from 30 s (18 k-points, bands at 4 k-points) to 74 s (8 k-points, bands at 38 k-points) on 16 vCPUs, summing to 3.6 min.", "Our DFT code, HSE06 single point with band energies (72 atoms, 4 k-points, bands at 3 k-points): 4.3 min on 32 vCPUs (Intel Xeon).", "Our DFT code, r²SCAN DFPT Γ-point phonons, permittivity and Born charges with their ground state (72 atoms, 12 k-points, further k-points of its own for the field's response): 8.0 min on 16 vCPUs (Intel Xeon).", "pydefect, finite-size charge corrections, 11 runs: 2 to 4 s each on 4 vCPUs (AMD EPYC), summing to 28 s.", "Its runs, timed or not, include those on the perfect crystal, and the semilocal search for the defect's structures."]}}